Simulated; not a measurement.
{"formula": "MnCoSi2", "space_group": "P2_1", "property": "Bader charges", "method": {"name": "r²SCAN, with Bader's analysis of the density", "program": "our DFT code", "known_error": "In our tests on over 100 crystals, our DFT code's and VASP's mean charges of an element differed by 0.01 e in the median, and by about 0.3 e at most, in perchlorates, where our DFT code's match a calculation with all the electrons."}, "notes": ["Sites are numbered by element in the order of the structure's list, and are given only where an element's atoms differ by 0.05 e or more.", "A Bader charge is not an oxidation state: in a salt it's usually smaller, and in an alloy it also counts how the atoms share the space.", "Our own script averages the atoms' charges, and gives any maximum of the density on a bond between two like atoms of a non-metal or metalloid to those atoms.", "Electrons between the atoms, as in an electride, count as an atom's unless the density has a maximum there.", "The remaining notes are on the crystal's structure and ground state.", "r²SCAN puts the magnetic metals Cr, Fe and Co too low in energy beside many of their compounds, so one that has been made can seem unstable, most of all where that element is among its competing phases.", "r²SCAN can give a metal moments that are too large, or that the real one lacks, and can choose the wrong order."], "structure": {"cell": {"a": 4.487, "b": 4.431, "c": 4.471, "beta": 89.49}, "sites": [["Mn", "2a", 0.1052, 0, 0.366], ["Co", "2a", 0.3911, 0.2194, 0.86], ["Si", "2a", 0.0955, 0.5155, 0.1481], ["Si", "2a", 0.4092, 0.7029, 0.6601]], "relaxed_in": "r²SCAN", "starting_structure": "a calculated one from the Materials Project"}, "values": {"mean_charges_e": {"Mn": 0.13, "Co": -0.45, "Si": 0.16}, "charges_of_unlike_sites_e": {"Si1": 0.13, "Si2": 0.2}, "mean_basin_volumes_Å3": {"Mn": 10.3, "Co": 11.2, "Si": 11.4}}, "ground_state": {"method": "r²SCAN", "program": "our DFT code", "energy_above_hull_meV_per_atom": 51, "magnetic_order": "ferromagnetic"}, "run_times": {"this_property": ["Our DFT code, r²SCAN single point with Bader charges (8 atoms, 1,024 k-points, spin-polarised): 73 s on 16 vCPUs (AMD EPYC)."]}}